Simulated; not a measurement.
{"formula": "Eu2Co(SO4)2(TeO3)2", "space_group": "P-1", "property": "Bader charges", "method": {"name": "r²SCAN+U (U = 2.3 eV on Co), with Bader's analysis of the density", "program": "our DFT code", "known_error": "In our tests on over 100 crystals, our DFT code's and VASP's mean charges of an element differed by 0.01 e in the median, and by about 0.3 e at most, in perchlorates, where our DFT code's match a calculation with all the electrons."}, "notes": ["Sites are numbered by element in the order of the structure's list, and are given only where an element's atoms differ by 0.05 e or more.", "A Bader charge is not an oxidation state: in a salt it's usually smaller, and in an alloy it also counts how the atoms share the space.", "Our own script averages the atoms' charges, and gives any maximum of the density on a bond between two like atoms of a non-metal or metalloid to those atoms.", "Electrons between the atoms, as in an electride, count as an atom's unless the density has a maximum there.", "The values leave out spin–orbit coupling.", "The remaining notes are on the crystal's structure and ground state.", "r²SCAN can make the volume of a compound of divalent Eu 5% too small. It also binds trivalent Eu too weakly, by about 0.6 eV for each Eu atom beyond its usual error, in our test against measurement.", "r²SCAN+U can choose the wrong magnetic order, or give one to a crystal that really has none."], "caution": "The crystal's structure or ground state is in some doubt; see the notes after the results.", "structure": {"cell": {"a": 5.275, "b": 7.947, "c": 8.207, "alpha": 63.31, "beta": 73.28, "gamma": 85.29}, "sites": [["Eu", "2i", 0.0793, 0.252, 0.5137], ["Co", "1a", 0, 0, 0], ["Te", "2i", 0.4872, 0.7291, 0.1559], ["S", "2i", 0.2385, 0.7524, 0.755], ["O", "2i", 0.1105, 0.5913, 0.7593], ["O", "2i", 0.1215, 0.7723, 0.9308], ["O", "2i", 0.1887, 0.9217, 0.5884], ["O", "2i", 0.251, 0.9242, 0.1588], ["O", "2i", 0.2633, 0.5635, 0.3922], ["O", "2i", 0.2746, 0.183, 0.7624], ["O", "2i", 0.4753, 0.2718, 0.2702]], "relaxed_in": "r²SCAN+U (U = 2.3 eV on Co)", "starting_structure": "a calculated one from the Materials Project"}, "values": {"mean_charges_e": {"Eu": 2.17, "Co": 1.5, "Te": 2.4, "S": 4.09, "O": -1.34}, "charges_of_unlike_sites_e": {"O1": -1.41, "O2": -1.42, "O3": -1.43, "O4": -1.22, "O5": -1.26, "O6": -1.24, "O7": -1.44}, "mean_basin_volumes_Å3": {"Eu": 15.2, "Co": 8.5, "Te": 19.0, "S": 3.5, "O": 15.0}}, "ground_state": {"method": "r²SCAN+U", "program": "our DFT code", "energy_above_hull_meV_per_atom": 0, "magnetic_order": "ferromagnetic", "kind_of_order_is_decided_in_this_method": false}, "notes_on_the_results": {"notes": ["The remaining notes are on the crystal's structure and ground state.", "Its Eu has a moment of about 6 μB, which marks it as trivalent, or nearly so. The real trivalent ion has no moment in its ground state, since its orbital moment, which is left out here, cancels its spin. r²SCAN+U also puts its one empty majority-spin 4f level at or just above the Fermi level, which closes any real gap or makes it far too narrow.", "The magnetic order is undecided, since the lowest states are too close to rank with confidence.", "The ground state's Fermi level lies about 0.2 eV below a gap of about 2.9 eV, with 2 holes between them for every 21 atoms. r²SCAN puts europium's filled 4f states too high, which often closes a gap, and then makes its magnetic order unreliable. In that functional the crystal's electrons nearly fill whole bands, so the real one may well be a semiconductor."]}, "run_times": {"this_property": ["Our DFT code, r²SCAN+U single point with Bader charges (21 atoms, 360 k-points, spin-polarised): 6.1 min on 16 vCPUs (AMD EPYC)."]}}